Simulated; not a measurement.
{"formula": "YWB4", "space_group": "Pbam", "property": "point defect", "of": {"defect": "interstitial H"}, "method": {"name": "r²SCAN supercell at one k-point, searched from several starting structures in PBEsol, corrected for its size, and set against HSE06's band edges", "program": "VASP 6.6.1, with our DFT code for the band edges and the permittivity, and pydefect 0.10.1 for the correction", "known_error": "Hydrogen's levels were 0.07 eV from measured ones on average in eight semiconductors; formation energies were 0.5 eV off for Schottky and Frenkel pairs, nearly all in halides, and a like calculation of neutral oxygen vacancies was 0.8 eV off."}, "notes": ["Charges from +1 to −1 were calculated, in a supercell of 96 atoms whose images lie 9.4 Å apart. There, at one mean-value k-point, away from Γ, VASP relaxed 13 defect structures with PBEsol, and then, with r²SCAN, the best at each charge that the defect held. A relaxation stops, often at its first step in the second functional, once it is predicted to gain under 4 meV more in the first or 8 meV in the second, and that gain is counted. One that runs out of steps may have up to 50 meV left. The size correction (after Kumagai and Oba) uses a static permittivity of 28 to 33 by axis, from our DFT code's perturbation theory with r²SCAN. That functional gives this crystal a direct gap of only 0.43 eV, so the permittivity is a rough one, from a coarse k-mesh that avoids the points of high symmetry.", "H₂ is taken as no richer than at 1000 K and 1 bar, and all else is at 0 K.", "Only its likeliest places were calculated, so a lower one may have been missed. Only the nearest neighbours are listed, so longer bonds may be left out.", "The remaining notes are on the crystal's structure and ground state.", "In an intermetallic compound, boride, carbide or silicide of a transition metal, the gap in r²SCAN can be too wide as well as too narrow."], "values": {"host_band_gap_eV": 0.42, "stable_charges": [1, 0], "transition_levels": [{"charges": "+1/0", "above_valence_band_eV": 0.42, "below_conduction_band_eV": 0.01, "kind": "shallow donor"}], "formation_energy_with_fermi_level_at_valence_band_top_eV": {"+1": 1.36, "0": 1.78}, "formation_energy_with_fermi_level_in_mid_gap_eV": 1.58, "growth_for_these_energies": {"favours_the_defect": "most", "chemical_potentials_from_elements_at_0_K_eV": {"H": -0.71}, "in_equilibrium_with": ["H₂ gas at 1000 K and 1 bar"]}}, "structure": {"cell": {"a": 6.03, "b": 11.653, "c": 3.62}, "sites": [["Y", "4g", 0.1272, 0.1494, 0], ["W", "4g", 0.1297, 0.4161, 0], ["B", "4h", 0.024, 0.693, 0.5], ["B", "4h", 0.1136, 0.5472, 0.5], ["B", "4h", 0.1341, 0.9681, 0.5], ["B", "4h", 0.214, 0.8139, 0.5]], "relaxed_in": "r²SCAN", "starting_structure": "a calculated one from the Materials Project"}, "ground_state": {"method": "r²SCAN", "program": "our DFT code", "energy_above_hull_meV_per_atom": 0, "magnetic_order": "none"}, "notes_on_the_results": {"notes": ["Aligned by the mean electrostatic potential, HSE06's valence-band top lies 0.19 eV below r²SCAN's, and its conduction-band bottom 0.06 eV below r²SCAN's, whose gap is 0.30 eV with the supercell's settings. These values leave out spin–orbit coupling, which hardly changes the ground state's gap. Unless it is said below, a deep level stays put while those edges move, so its depth changes by that edge's shift.", "The level (+1/0) is shallow: no deeper state of its electron was found by a search that began in PBEsol, and a hydrogen-like model with a calculated band mass of 0.49 free-electron masses binds it by under 0.01 eV.", "At a charge of +1, it has 1 B at 1.46 Å and 1 W at 1.73 Å."]}, "run_times": {"this_property": ["Our DFT code, r²SCAN single point (24 atoms, 32 k-points): 9 s on 4 vCPUs (AMD EPYC).", "Our DFT code, HSE06 single point with band energies, 3 runs (24 atoms, 64 k-points): from 3.4 min (bands at 6 k-points) to 3.6 min (bands at 8 k-points) on 16 vCPUs (AMD EPYC), summing to 10 min.", "Our DFT code, r²SCAN single point with band energies (24 atoms, 72 k-points, bands at 4 k-points): 16 s on 4 vCPUs (AMD EPYC).", "Our DFT code, r²SCAN DFPT permittivity and Born charges with their ground state (24 atoms, 30 k-points): 2.6 min on 16 vCPUs (AMD EPYC).", "Our DFT code, r²SCAN DFPT Γ-point phonons with their ground state (24 atoms, 30 k-points): 17 min on 16 vCPUs (AMD EPYC).", "pydefect, finite-size charge corrections, 13 runs: 2 to 4 s each on 4 vCPUs (AMD EPYC), summing to 38 s.", "Its runs, timed or not, include those on the perfect crystal, and any on an element, but not those behind its hull of competing phases."]}}